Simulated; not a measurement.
{"formula": "LiAg2Al", "space_group": "Fm-3m", "property": "orbital make-up of the electronic states", "method": {"name": "r²SCAN, with Löwdin's projections of the states", "program": "our DFT code", "known_error": "In our tests on 61 crystals, our DFT code and VASP agreed within 0.05 eV on a centre and 1 point on a share nine times in ten, but another choice of orbitals often changes a share by 10 to 60% of itself, and typically moves a centre by 0.1 eV, or by 0.3 for an early metal's d and 0.7 for a metal's p."}, "notes": ["Our DFT code projects the states on free atoms' orbitals, made orthogonal by Löwdin's method, and our own script averages over energy, so counts and shares are approximate.", "A shell's centre is the mean energy of the middle 80% of its filled states, over all its element's atoms, and its marks are the means around their 10% and 90% points. Its count includes its share of the bonds, so a formally empty shell has one too.", "Energies are from the Fermi level, and states are counted down to −12 eV, or −17 for Al 3p. A shell may have gaps between its marks, so its centre is a mean and needn't be a level. Weight in a distant band can pull a mark far out, and the centre too.", "Densities of states are of both spins, and are converged to about 5%, except beside narrow peaks and in dips. Those at the Fermi level are averaged over about 0.1 eV, so beside a steep edge they take in its tail.", "The rest of the states lies in shells that aren't named, such as most elements' outer s, or in no orbital, as between the atoms. Most metals' empty p shells aren't projected on, so their neighbours' counts and shares take in part of that weight."], "values": {"filled_shells": {"Ag 4d": {"electrons_per_atom": 9.8, "centre_eV": -5.41, "lower_mark_eV": -6.3, "upper_mark_eV": -4.4}, "Al 3p": {"electrons_per_atom": 2.9, "centre_eV": -2.9, "lower_mark_eV": -6.2, "upper_mark_eV": -0.5}}, "states_at_the_fermi_level_per_eV_per_atom": 0.26, "mean_states_per_eV_per_atom_in_ranges_from_the_fermi_level": {"−1.5 to 0 eV": 0.3, "−0.3 to 0 eV": 0.27, "0 to 0.3 eV": 0.25, "0 to 1.5 eV": 0.22}, "shares_at_the_fermi_level_percent": {"Al 3p": 56, "Ag 4d": 11, "the rest": 33}, "states_at_the_fermi_level_per_eV_per_atom_of_its_element": {"Ag 4d": 0.057, "Al 3p": 0.58}}, "structure": {"cell": {"a": 6.285}, "sites": [["Li", "4a", 0, 0, 0], ["Ag", "8c", 0.25, 0.25, 0.25], ["Al", "4b", 0.5, 0.5, 0.5]], "relaxed_in": "r²SCAN", "starting_structure": "a measured one from the Crystallography Open Database"}, "ground_state": {"method": "r²SCAN", "program": "our DFT code", "energy_above_hull_meV_per_atom": 0, "magnetic_order": "none"}, "notes_on_the_results": {"notes": ["Within 1.5 eV of the Fermi level the density of states, per eV and atom and averaged over about 0.1 eV, is highest (0.32) at −1.25 eV. Within 1.5 eV of the Fermi level it is lowest (0.17) at the upper end of that range."]}, "run_times": {"this_property": ["Our DFT code, r²SCAN single point with density of states (4 atoms, 10×10×10 k-mesh, 18×18×18 k-mesh for the density of states): 6 s on 4 vCPUs (AMD EPYC)."]}}